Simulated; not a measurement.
{"formula": "Mg5FeRh6", "space_group": "Immm", "property": "electric field gradients and quadrupole couplings", "method": {"name": "r²SCAN", "program": "dft", "known_error": "In our tests on 74 crystals, none a known magnet or with a U, 83 quadrupole couplings lay typically 10% from the measured ones, but small ones can be far off, and in four salts with nearly degenerate d orbitals Fe's Mössbauer splittings were mostly 1.6 to 3 times too large."}, "notes": ["The gradients are for atoms at rest. Vzz is the tensor's principal value of largest size. A coupling is the size of eQVzz/h, for the isotope's tabulated quadrupole moment Q (Stone, IAEA, INDC(NDS)-0833, 2021). A site's number counts its element's sites in the structure's order.", "The remaining notes are on the crystal's structure and ground state.", "r²SCAN puts the magnetic metals Cr, Fe and Co too low in energy beside many of their compounds, so one that has been made can seem unstable, most of all where that element is among its competing phases.", "r²SCAN can give a metal moments that are too large, or that the real one lacks, and can choose the wrong order."], "caution": "Some of these results are doubtful; see the notes after them.", "values": {"sites": {"Mg1": {"Vzz_1e21_V_per_m2": 0.3, "asymmetry": 0.75, "Vzz_axis": "along a", "isotope": "25Mg", "quadrupole_coupling_size_MHz": 1.46, "highest_NQR_line_MHz": 0.402}, "Mg2": {"Vzz_1e21_V_per_m2": -0.12, "asymmetry": 0.78, "Vzz_axis": "along a", "isotope": "25Mg", "quadrupole_coupling_size_MHz": 0.586, "highest_NQR_line_MHz": 0.161}, "Mg3": {"Vzz_1e21_V_per_m2": -0.04, "asymmetry": 0.91, "Vzz_axis": "along a", "isotope": "25Mg", "quadrupole_coupling_size_MHz": 0.208, "highest_NQR_line_MHz": 0.056}, "Fe": {"Vzz_1e21_V_per_m2": -0.6, "asymmetry": 0.8}, "Rh1": {"Vzz_1e21_V_per_m2": 1.71, "asymmetry": 0.93}, "Rh2": {"Vzz_1e21_V_per_m2": 0.99, "asymmetry": 0.33}}}, "structure": {"cell": {"a": 4.336, "b": 6.141, "c": 13.02}, "sites": [["Mg", "2a", 0, 0, 0], ["Mg", "4i", 0, 0, 0.3302], ["Mg", "4j", 0.5, 0, 0.166], ["Fe", "2d", 0.5, 0, 0.5], ["Rh", "4h", 0, 0.2381, 0.5], ["Rh", "8l", 0, 0.256, 0.1621]], "relaxed_in": "r²SCAN", "starting_structure": "a calculated one from the Alexandria database"}, "ground_state": {"method": "r²SCAN", "program": "dft", "energy_above_hull_meV_per_atom": 4, "magnetic_order": "antiferromagnetic"}, "notes_on_the_results": {"notes": ["At Mg2, a coarser mesh of k-points changes the gradient by 6%.", "At Mg3, a coarser mesh of k-points changes the gradient by 15%.", "At Fe, Rh1 and Rh2, a coarser mesh of k-points may change the gradient by up to a quarter, or by 0.04 × 10²¹ V/m² where it is small.", "The gradients are those of the magnetic state, whose order, uneven filling of the orbitals or slight distortion can give a site a gradient or an asymmetry that the structure's symmetry forbids. Where it makes a site's atoms differ, the largest is given. Vzz runs from +0.95 to +0.99 at Rh2. An NQR line leaves out the hyperfine field of that order, which would split it.", "Where the asymmetry is near 1, Vzz's sign and axis say little."]}, "run_times": {"this_property": ["r²SCAN single point with electric field gradients, 2 runs (24 atoms, spin-polarised): 88 s (288 k-points) and 2.8 min (600 k-points) on 16 vCPUs (AMD EPYC)."]}}